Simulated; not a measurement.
{"material": "YIr on AlGaN₂(10-10)", "family": "contacts to nitride semiconductors", "design": {"semiconductor": "AlGaN2", "face": "(10-10)", "contact": "YIr"}, "name": "YIr on AlGaN₂(10-10)", "semiconductor": "AlGaN2", "semiconductor_face": "(10-10)", "contact": "YIr", "contact_structure": "relaxed from COD 1523282", "contact_space_group": "Pm-3m", "spin": "none, so any magnetic order is left out", "terminating_element": null, "segregated_element": null, "method": "Periodic cells of alternating semiconductor and contact, each with two interfaces and its own orientation of the contact, which takes the strain. The learned potential PET-MAD chose each cell's endings and arrangement. Our DFT code then relaxed all but the semiconductor's middle in r²SCAN (PAW, 480 eV). A barrier joins r²SCAN's Fermi level to the bulk's HSE06 band edges through the electrostatic potential in that middle, with spin–orbit coupling in the valence edge. It is the named face's, and the interface energy is the mean of that face's and the opposite one's. The interface energy is against the bulk semiconductor and the strained contact, whose strain energy is the learned potential's, at the chemical potentials given, which are in the middle of any range that is left free, and against the pure element for any added atoms. That with no reservoir has each cell at the potentials that favour it least, of those that the two crystals allow with the difference between the two mixed elements held as given. A relaxation has settled once its forces are under 0.12 eV/Å and the next step promises under 0.03 eV, or once they are under 0.35 eV/Å and two steps have gained under 0.03 eV.", "check_against_measurements": {"summary": "This method failed its comparison with measurements on such contacts. Against published electron barriers of 13 contacts on GaN and AlN, it was 1.16 eV off (root mean square), though studies of n-type and p-type layers differ by more than that among themselves. Within one study, the difference between two contacts was 1.00 eV off, which is worse than the 0.42 eV of predicting none. AlGaN₂, BN, most compounds and interface energies are unchecked. That comparison came before the search was made to favour stoichiometric faces, and a rerun of most of its cases was still worse than predicting none. The calculated gaps of GaN and AlN are 3.15 and 5.61 eV, against a measured 3.43 (Liu et al., MRS Proceedings) and 6.02 (Physical Review B 82, 075208, 2010). So these values are this method's, and aren't known to be a real contact's.", "properties": {}}, "notes": ["this face is nonpolar, but the ordered crystal's two sides differ, so the barrier is one side's, and is rough, as the potential's slope in the semiconductor's middle is followed in a straight line to the face", "every interface is clean and at 0 K; the search lets the outer 3 to 4 Å of each crystal mix, which for a reactive metal can take up most or all of the contact, as that may be only 11 Å thick", "the search is short and can miss the lowest arrangement, and the barriers have no image lowering or band bending", "the k-mesh is shifted to leave out the zone's centre, so states at a band's very edge aren't sampled; a negative barrier means that the Fermi level lies in the band, and its size is rough", "VASP supplied the band edges' small steps from the k-mesh to the true extrema, and the spin–orbit shift", "the two mixed elements' chemical potentials differ as the energies of formation of AlN and GaN do, or as nearly as the contact allows", "in choosing the cells, any more or less N than a stoichiometric face has was priced at whichever end of the semiconductor's range of chemical potentials favours it least", "AlGaN₂ is an ordered crystal, which stands for the alloy with equal parts"], "caution": "Some of these results are doubtful; see the notes after them.", "electron_barrier_eV": 1.93, "hole_barrier_eV": 2.26, "hse06_band_gap_eV": 4.18, "interface_energy_J_per_m2": 0.03, "interface_energy_with_no_reservoir_J_per_m2": 0.98, "values_are": "means over the cells", "cells_without_a_result": 0, "barrier_standard_error_eV": 0.27, "barrier_standard_error_is": "from the 0.27 eV by which such a contact's cells usually scatter", "chemical_potentials_against_the_elements_eV": {"Al": -2.6, "Ga": -0.65, "N": -0.65, "Y": -0.88, "Ir": -0.88}, "cells": [{"contact_face": "(100)", "contact_strains_percent": [5.5, -2.3], "area_angstrom2": 48.1, "formula": "Al26Ga26Ir16N54Y21", "electron_barrier_eV": 1.93, "hole_barrier_eV": 2.26, "interface_energy_J_per_m2": 0.03, "rough_electron_barrier_at_the_opposite_face_eV": 1.35, "k_mesh": [6, 4, 1], "largest_force_eV_per_angstrom": 0.08, "relaxation_settled": true, "thickest_mixed_layer_angstrom": 3.1, "contact_atoms": 37, "contact_atoms_over_3.6_angstrom_from_the_semiconductors": 18, "structure_from_the_learned_potential": {"lattice_angstrom": [[0.0, 5.098, 0.0], [-9.436, 0.0, 0.0], [-3.114, -3.923, 40.773]], "species": ["Ir", "Ir", "Ga", "Ir", "Ir", "Y", "Y", "Y", "N", "Y", "N", "Al", "Al", "N", "N", "Ga", "Ga", "Ga", "N", "N", "Al", "N", "N", "N", "Al", "Al", "N", "N", "N", "Ga", "Ga", "Ga", "Al", "N", "Al", "N", "Al", "N", "Ga", "N", "Ga", "N", "Ga", "N", "Al", "N", "Al", "N", "Al", "N", "Ga", "N", "Ga", "N", "Ga", "N", "Al", "N", "Al", "N", "Al", "N", "Ga", "N", "Ga", "N", "Ga", "N", "Al", "N", "Al", "N", "Al", "N", "Ga", "N", "Ga", "N", "Ga", "N", "Al", "N", "Al", "N", "Al", "N", "Ga", "N", "Ga", "N", "Ga", "N", "Al", "N", "N", "N", "Al", "Al", "Ga", "Ga", "Ga", "N", "N", "N", "N", "N", "N", "Al", "Al", "Al", "N", "N", "Y", "Y", "N", "Y", "Y", "Y", "Ga", "Ir", "Ir", "Ir", "Ir", "Y", "Y", "Y", "Y", "Ir", "Ir", "Ir", "Ir", "Y", "Y", "Y", "Y", "Ir", "Ir", "Ir", "Ir", "Y", "Y", "Y", "Y"], "cartesian_positions_angstrom": [[-6.29, 3.622, -15.569], [-1.57, 4.338, -14.95], [-6.289, 0.705, -14.457], [-3.741, 0.342, -14.03], [-8.839, 0.34, -14.029], [-4.595, 2.925, -13.399], [-7.987, 2.922, -13.395], [-1.574, 2.117, -13.241], [-6.292, 2.887, -11.63], [-6.292, 0.209, -11.625], [-3.12, 3.143, -11.488], [-9.422, 5.056, -11.476], [-3.161, 5.057, -11.476], [-0.028, 3.142, -11.489], [-1.574, 0.579, -10.602], [-1.574, 2.556, -10.409], [-7.925, 2.516, -10.423], [-4.659, 2.517, -10.423], [-4.544, 0.586, -10.352], [-8.042, 0.586, -10.351], [-1.573, 5.12, -8.673], [-1.572, 3.22, -8.643], [-7.861, 3.208, -8.648], [-4.722, 3.208, -8.647], [-4.689, 5.099, -8.59], [-7.891, 5.099, -8.589], [-6.29, 0.574, -7.724], [-3.117, 0.582, -7.713], [-0.03, 0.581, -7.713], [-6.291, 2.536, -7.718], [-3.146, 2.541, -7.708], [0.0, 2.54, -7.708], [-6.29, 0.008, -5.892], [-6.291, 3.211, -5.918], [-3.136, 0.01, -5.89], [-3.146, 3.214, -5.914], [-9.444, 0.01, -5.89], [-9.436, 3.214, -5.914], [-7.864, 2.55, -4.994], [-7.864, 0.584, -4.994], [-4.718, 2.55, -4.994], [-4.718, 0.584, -4.994], [-1.573, 2.55, -4.994], [-1.573, 0.584, -4.994], [-4.718, 0.012, -3.178], [-4.718, 3.217, -3.178], [-1.573, 0.012, -3.178], [-1.573, 3.217, -3.178], [-7.864, 0.012, -3.178], [-7.864, 3.217, -3.178], [-6.291, 2.55, -2.27], [-6.291, 0.584, -2.27], [-3.145, 2.55, -2.27], [-3.145, 0.584, -2.27], [-9.436, 2.55, -2.27], [-9.436, 0.584, -2.27], [-3.145, 0.012, -0.454], [-3.145, 3.217, -0.454], [-9.436, 0.012, -0.454], [-9.436, 3.217, -0.454], [-6.291, 0.012, -0.454], [-6.291, 3.217, -0.454], [-4.718, 2.55, 0.454], [-4.718, 0.584, 0.454], [-1.573, 2.55, 0.454], [-1.573, 0.584, 0.454], [-7.864, 2.55, 0.454], [-7.864, 0.584, 0.454], [-1.573, 0.012, 2.27], [-1.573, 3.217, 2.27], [-7.864, 0.012, 2.27], [-7.864, 3.217, 2.27], [-4.718, 0.012, 2.27], [-4.718, 3.217, 2.27], [-3.145, 2.55, 3.178], [-3.145, 0.584, 3.178], [-9.436, 2.55, 3.178], [-9.436, 0.584, 3.178], [-6.291, 2.55, 3.178], [-6.291, 0.584, 3.178], [-9.436, 0.012, 4.994], [-9.436, 3.217, 4.994], [-6.291, 0.012, 4.994], [-6.291, 3.217, 4.994], [-3.145, 0.012, 4.994], [-3.145, 3.217, 4.994], [-1.568, 2.554, 5.897], [-1.57, 0.589, 5.919], [-7.868, 2.554, 5.896], [-7.868, 0.588, 5.919], [-4.718, 2.549, 5.885], [-4.718, 0.587, 5.899], [-4.716, 5.102, 7.703], [-1.559, 3.219, 7.708], [-4.718, 3.21, 7.697], [-7.878, 3.22, 7.708], [-7.876, 5.114, 7.739], [-1.558, 5.113, 7.739], [0.0, 2.574, 8.654], [-6.3, 2.55, 8.587], [-3.135, 2.551, 8.59], [-6.279, 0.591, 8.63], [0.0, 0.605, 8.709], [-3.155, 0.591, 8.633], [-0.002, 3.267, 10.442], [-6.347, 3.219, 10.362], [-3.089, 3.219, 10.365], [-6.282, 5.081, 10.412], [-3.15, 5.082, 10.415], [0.001, 5.143, 10.55], [-7.768, 0.404, 11.544], [-1.664, 0.406, 11.549], [-7.883, 2.734, 11.801], [-1.553, 2.735, 11.808], [-4.717, 0.305, 11.591], [-4.719, 2.689, 11.624], [-6.456, 0.292, 13.448], [-2.97, 0.284, 13.457], [-9.409, 4.361, 14.621], [-7.141, 2.95, 14.815], [-2.224, 2.944, 14.831], [-9.4, 1.726, 14.54], [-4.68, 2.81, 14.348], [-7.118, -0.001, 16.96], [-4.682, 2.592, 17.035], [-2.249, 0.002, 16.963], [-9.399, 2.516, 17.115], [-7.017, 2.546, 18.702], [-4.683, 0.033, 18.583], [-2.347, 2.548, 18.702], [-9.398, -0.052, 18.686], [-7.01, -0.01, 20.408], [-4.681, 2.554, 20.449], [-2.349, -0.011, 20.407], [-9.398, 2.518, 20.375], [-6.96, 2.537, 22.152], [-4.68, 0.028, 22.169], [-2.403, 2.537, 22.15], [-9.399, -0.056, 22.043], [-7.002, 0.01, 23.849], [-4.682, 2.592, 23.981], [-2.361, 0.011, 23.847], [-9.4, 2.512, 23.569]]}, "structure_relaxed_in_r2scan": {"lattice_angstrom": [[0.0, 5.098, 0.0], [-9.436, 0.0, 0.0], [-3.109, -3.968, 40.786]], "species": ["Ir", "Ir", "Ga", "Ir", "Ir", "Y", "Y", "Y", "N", "Y", "N", "Al", "Al", "N", "N", "Ga", "Ga", "Ga", "N", "N", "Al", "N", "N", "N", "Al", "Al", "N", "N", "N", "Ga", "Ga", "Ga", "Al", "N", "Al", "N", "Al", "N", "Ga", "N", "Ga", "N", "Ga", "N", "Al", "N", "Al", "N", "Al", "N", "Ga", "N", "Ga", "N", "Ga", "N", "Al", "N", "Al", "N", "Al", "N", "Ga", "N", "Ga", "N", "Ga", "N", "Al", "N", "Al", "N", "Al", "N", "Ga", "N", "Ga", "N", "Ga", "N", "Al", "N", "Al", "N", "Al", "N", "Ga", "N", "Ga", "N", "Ga", "N", "Al", "N", "N", "N", "Al", "Al", "Ga", "Ga", "Ga", "N", "N", "N", "N", "N", "N", "Al", "Al", "Al", "N", "N", "Y", "Y", "N", "Y", "Y", "Y", "Ga", "Ir", "Ir", "Ir", "Ir", "Y", "Y", "Y", "Y", "Ir", "Ir", "Ir", "Ir", "Y", "Y", "Y", "Y", "Ir", "Ir", "Ir", "Ir", "Y", "Y", "Y", "Y"], "cartesian_positions_angstrom": [[-6.291, 3.665, -15.62], [-1.573, 4.366, -15.04], [-6.291, 0.688, -14.451], [-3.721, 0.372, -13.968], [-8.86, 0.372, -13.967], [-4.583, 2.941, -13.449], [-7.998, 2.941, -13.449], [-1.573, 2.116, -13.243], [-6.291, 2.892, -11.62], [-6.291, 0.22, -11.621], [-3.119, 3.16, -11.473], [-9.412, 5.069, -11.47], [-3.169, 5.069, -11.47], [-0.026, 3.16, -11.473], [-1.573, 0.588, -10.588], [-1.573, 2.564, -10.422], [-7.926, 2.525, -10.44], [-4.656, 2.525, -10.44], [-4.551, 0.594, -10.335], [-8.03, 0.594, -10.335], [-1.573, 5.123, -8.687], [-1.573, 3.222, -8.639], [-7.86, 3.21, -8.641], [-4.721, 3.211, -8.641], [-4.692, 5.103, -8.591], [-7.89, 5.103, -8.591], [-6.291, 0.579, -7.712], [-3.115, 0.586, -7.707], [-0.031, 0.586, -7.707], [-6.291, 2.538, -7.724], [-3.146, 2.543, -7.717], [0.0, 2.543, -7.717], [-6.291, 0.008, -5.896], [-6.291, 3.21, -5.911], [-3.136, 0.011, -5.897], [-3.146, 3.213, -5.909], [-9.446, 0.011, -5.897], [-9.436, 3.213, -5.909], [-7.864, 2.55, -4.994], [-7.864, 0.584, -4.994], [-4.718, 2.55, -4.994], [-4.718, 0.584, -4.994], [-1.573, 2.55, -4.994], [-1.573, 0.584, -4.994], [-4.718, 0.012, -3.178], [-4.718, 3.217, -3.178], [-1.573, 0.012, -3.178], [-1.573, 3.217, -3.178], [-7.864, 0.012, -3.178], [-7.864, 3.217, -3.178], [-6.291, 2.55, -2.27], [-6.291, 0.584, -2.27], [-3.145, 2.55, -2.27], [-3.145, 0.584, -2.27], [-9.436, 2.55, -2.27], [-9.436, 0.584, -2.27], [-3.145, 0.012, -0.454], [-3.145, 3.217, -0.454], [-9.436, 0.012, -0.454], [-9.436, 3.217, -0.454], [-6.291, 0.012, -0.454], [-6.291, 3.217, -0.454], [-4.718, 2.55, 0.454], [-4.718, 0.584, 0.454], [-1.573, 2.55, 0.454], [-1.573, 0.584, 0.454], [-7.864, 2.55, 0.454], [-7.864, 0.584, 0.454], [-1.573, 0.012, 2.27], [-1.573, 3.217, 2.27], [-7.864, 0.012, 2.27], [-7.864, 3.217, 2.27], [-4.718, 0.012, 2.27], [-4.718, 3.217, 2.27], [-3.145, 2.55, 3.178], [-3.145, 0.584, 3.178], [-9.436, 2.55, 3.178], [-9.436, 0.584, 3.178], [-6.291, 2.55, 3.178], [-6.291, 0.584, 3.178], [-9.436, 0.012, 4.994], [-9.436, 3.217, 4.994], [-6.291, 0.012, 4.994], [-6.291, 3.217, 4.994], [-3.145, 0.012, 4.994], [-3.145, 3.217, 4.994], [-1.569, 2.553, 5.901], [-1.57, 0.589, 5.911], [-7.868, 2.553, 5.9], [-7.866, 0.589, 5.911], [-4.718, 2.549, 5.891], [-4.718, 0.588, 5.892], [-4.718, 5.102, 7.701], [-1.561, 3.222, 7.705], [-4.718, 3.212, 7.695], [-7.875, 3.222, 7.705], [-7.875, 5.114, 7.737], [-1.561, 5.114, 7.738], [-0.0, 2.574, 8.65], [-6.299, 2.549, 8.595], [-3.137, 2.549, 8.597], [-6.28, 0.591, 8.616], [-0.0, 0.61, 8.685], [-3.156, 0.591, 8.619], [-0.001, 3.275, 10.43], [-6.34, 3.22, 10.363], [-3.094, 3.22, 10.366], [-6.284, 5.084, 10.406], [-3.151, 5.084, 10.409], [0.0, 5.157, 10.535], [-7.775, 0.435, 11.499], [-1.66, 0.435, 11.504], [-7.89, 2.75, 11.798], [-1.545, 2.75, 11.803], [-4.719, 0.32, 11.553], [-4.717, 2.688, 11.64], [-6.474, 0.316, 13.45], [-2.947, 0.314, 13.462], [-9.415, 4.486, 14.697], [-7.174, 3.05, 14.761], [-2.218, 3.052, 14.777], [-9.416, 1.818, 14.507], [-4.695, 2.813, 14.385], [-7.089, -0.039, 17.015], [-4.68, 2.584, 17.072], [-2.274, -0.034, 17.018], [-9.401, 2.488, 17.112], [-7.017, 2.562, 18.733], [-4.683, 0.038, 18.62], [-2.347, 2.564, 18.736], [-9.399, -0.07, 18.704], [-7.019, 0.004, 20.415], [-4.682, 2.56, 20.458], [-2.344, 0.004, 20.416], [-9.399, 2.517, 20.382], [-6.958, 2.569, 22.142], [-4.682, 0.022, 22.132], [-2.405, 2.57, 22.142], [-9.4, -0.068, 22.035], [-6.993, 0.044, 23.834], [-4.682, 2.606, 23.975], [-2.37, 0.044, 23.835], [-9.4, 2.504, 23.58]]}}], "notes_on_the_results": {"notes": ["in its cell the two crystals have mixed, so the interface isn't abrupt: the barrier there is that of the mixed layer found, and not of the contact's own crystal and face, and the interface energy includes the heat of that reaction, as far as this thin cell and short search let it go", "the search could add or remove atoms at the chemical potentials given, as if from a reservoir, and the interface energy includes what that gained; had the two crystals been their only source, with pure elements left over or the alloy's proportions shifted, the same cells would give 0.98 J/m², or less if those elements reacted in turn"]}, "run_times": ["structure search with the learned potential PET-MAD (143 atoms): 655 s on 16 vCPUs (Intel Xeon).", "r²SCAN relaxation in our DFT code (143 atoms): 298 s on 16 vCPUs (AMD EPYC).", "r²SCAN single point in our DFT code (143 atoms): 1,296 s on 16 vCPUs (AMD EPYC)."]}